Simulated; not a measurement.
{"formula": "CeAuSn", "space_group": "P6_3/mmc", "property": "Mössbauer parameters", "of": {"nucleus": "119Sn"}, "method": {"name": "r²SCAN", "program": "dft", "known_error": "In our tests its isomer shifts missed 27 measured ones by 0.12 mm/s on average, and its splittings were typically a quarter off, and too large for tin(II)."}, "notes": ["The parameters are for atoms at rest. Velocities are for the γ ray of 23.87 keV. The splitting has the sign of eQVzz, for the excited level's tabulated quadrupole moment Q of −132 mb (Stone, IAEA, INDC(NDS)-0833, 2021).", "The hyperfine field rests on the calculated magnetic order, leaves out its orbital and dipolar parts, and isn't given as a value. At Sb in Pd₂MnSb it was 15% too large (Phys. Rev. C 13, OSTI 7362589).", "The isomer shift is against CaSnO₃ or SnO₂, from the density at the nucleus by a straight line that is fitted to the measured shifts of 27 sites. How well it ranks similar crystals hasn't been tested.", "Spin–orbit coupling is left out, which can move the gradients at and beside Ce, Au and Sn. In our tests it moved some heavy elements' by next to nothing, and Bi's in Bi₂Se₃ by over half.", "The gradients are those of the magnetic state, whose order, uneven filling of the orbitals or slight distortion can give a site a gradient or an asymmetry that the structure's symmetry forbids.", "The remaining notes are on the crystal's structure and ground state.", "A real form can lie above another if it is made at high pressure or temperature. DFT can also misrank two forms, as r²SCAN puts rutile above anatase, and hcp Co above bcc.", "r²SCAN leaves the 4f electron of trivalent Ce at the Fermi level, which can make an insulator a metal. A partly filled 4f shell has several states in r²SCAN, and a calculation can end in one that is up to 0.1 eV per atom above the lowest.", "r²SCAN can give a metal moments that are too large, or that the real one lacks, and can choose the wrong order."], "caution": "The crystal's structure or ground state is in some doubt; see the notes after the results.", "structure": {"cell": {"a": 4.71, "c": 8.118}, "sites": [["Ce", "2a", 0, 0, 0], ["Au", "2c", "1/3", "2/3", 0.25], ["Sn", "2d", "1/3", "2/3", 0.75]], "relaxed_in": "r²SCAN", "starting_structure": "a calculated one from the Materials Project"}, "values": {"sites": {"Sn": {"isomer_shift_mm_per_s": 1.72, "quadrupole_splitting_mm_per_s": 0.51, "Vzz_1e21_V_per_m2": -6.16, "asymmetry": 0.0, "Vzz_axis": "along c", "contact_hyperfine_field_T": null}}}, "ground_state": {"method": "r²SCAN", "program": "dft", "energy_above_hull_meV_per_atom": 35, "magnetic_order": "antiferromagnetic", "kind_of_order_is_decided_in_this_method": false}, "notes_on_the_results": {"notes": ["At Sn the calculation gives a contact hyperfine field of size 1.3 T.", "By Löwdin's projections, Sn's valence shell holds 1.42 s and 3.29 p electrons, of which the p orbital along the axis of Vzz holds 1.17 electrons, and the two across it 1.06 each on average. These counts move charge from anions to cations, so they compare only between sites with like neighbours, and to about 0.03 electron. In our tests an imbalance of under 0.2 electron followed the gradient poorly. In a few test crystals an s electron was worth about +3.6 mm/s of shift, and a p electron −0.4.", "The remaining notes are on the crystal's structure and ground state.", "The crystal lies 35 meV per atom above another structure of this formula, one built by analogy with a form of SmAuSn, in space group F-43m.", "The magnetic order is undecided, since the lowest states are too close to rank with confidence.", "Spin–orbit coupling takes the ground state's density of states at the Fermi level from 0.24 to 0.30 per eV per atom."]}, "run_times": {"this_property": ["r²SCAN single point with electric field gradients, with its SCF unconverged (12 atoms, 600 k-points, spin-polarised): 7.6 min on 16 vCPUs (AMD EPYC).", "r²SCAN single point with electric field gradients, 2 runs (12 atoms, spin-polarised): 4.5 min (300 k-points) and 4.8 min (600 k-points) on 16 vCPUs (AMD EPYC).", "r²SCAN single point (12 atoms, 324 k-points, spin-polarised): 12 min on 16 vCPUs (AMD EPYC).", "Together these used 7.7 vCPU-hours."]}}